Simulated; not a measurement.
{"formula": "C4H11NO4", "space_group": "P2_1", "property": "orbital make-up of the electronic states", "method": {"name": "r²SCAN+rVV10, with Löwdin's projections of the states", "program": "our DFT code", "known_error": "In our tests on 61 crystals, our DFT code and VASP agreed within 0.05 eV on a centre and 1 point on a share nine times in ten, but another choice of orbitals often changes a share by 10 to 60% of itself, and typically moves a centre by 0.1 eV, or by 0.3 for an early metal's d and 0.7 for a metal's p."}, "notes": ["Our DFT code projects the states on free atoms' orbitals, made orthogonal by Löwdin's method, and our own script averages over energy, so counts and shares are approximate.", "A shell's centre is the mean energy of the middle 80% of its filled states, over all its element's atoms, and its marks are the means around their 10% and 90% points. Its count includes its share of the bonds, so a formally empty shell has one too.", "What a shell has below the lowest energy that is counted, as in the 2s bands of N, O and F, is left out, so its count can be short.", "Energies are from the valence-band top, and states are counted down to −12 eV. A shell may have gaps between its marks, so its centre is a mean and needn't be a level. Weight in a distant band can pull a mark far out, and the centre too.", "The shares of the highest filled and the lowest empty state are means over any states that are degenerate with them. Those within 0.3 eV can differ, since a flatter band nearby can outweigh that state.", "The rest of the states lies in shells that aren't named, such as most elements' outer s, or in no orbital, as between the atoms.", "The remaining notes are on the crystal's structure and ground state.", "In a crystal of molecules, the gap in r²SCAN+rVV10 was typically 35 to 45% narrower than by G₀W₀ in our tests."], "values": {"filled_shells": {"C 2p": {"electrons_per_atom": 2.6, "centre_eV": -4.96, "lower_mark_eV": -8.7, "upper_mark_eV": -2.1}, "H 1s": {"electrons_per_atom": 0.6, "centre_eV": -5.72, "lower_mark_eV": -9.1, "upper_mark_eV": -2.4}, "O 2p": {"electrons_per_atom": 4.8, "centre_eV": -3.1, "lower_mark_eV": -7.4, "upper_mark_eV": -0.4}, "N 2p": {"electrons_per_atom": 4.0, "centre_eV": -6.96, "lower_mark_eV": -8.9, "upper_mark_eV": -3.5}}, "shares_within_0.3_eV_of_the_valence_band_top_percent": {"O 2p": 76, "C 2p": 15, "H 1s": 4, "the rest": 5}, "shares_within_0.3_eV_of_the_conduction_band_bottom_percent": {"C 2p": 51, "O 2p": 32, "H 1s": 8, "the rest": 9}, "shares_of_the_highest_filled_state_percent": {"O 2p": 75, "C 2p": 17, "H 1s": 3, "the rest": 5}, "shares_of_the_lowest_empty_state_percent": {"C 2p": 47, "O 2p": 31, "H 1s": 11, "the rest": 11}}, "structure": {"cell": {"a": 5.838, "b": 14.165, "c": 7.215, "beta": 97.95}, "sites": [["C", "2a", 0.0217, 0, 0.0904], ["C", "2a", 0.1028, 0.4613, 0.0937], ["C", "2a", 0.1791, 0.0806, 0.0444], ["C", "2a", 0.2505, 0.3753, 0.0695], ["C", "2a", 0.2655, 0.0587, 0.5576], ["C", "2a", 0.2775, 0.7523, 0.4417], ["C", "2a", 0.4226, 0.1393, 0.6384], ["C", "2a", 0.4436, 0.6742, 0.5145], ["H", "2a", -0.0025, 0.7027, 0.5494], ["H", "2a", -0.0089, 0.8211, 0.5325], ["H", "2a", 0.0251, 0.9412, 0.8159], ["H", "2a", 0.1053, 0.5311, 0.8284], ["H", "2a", 0.115, 0.4791, 0.5255], ["H", "2a", 0.1447, 0.3135, 0.029], ["H", "2a", 0.1753, 0.7658, 0.7055], ["H", "2a", 0.206, 0.9461, 0.3136], ["H", "2a", 0.1834, 0.6976, 0.977], ["H", "2a", 0.1874, 0.7356, 0.303], ["H", "2a", 0.2068, 0.5177, 0.1659], ["H", "2a", 0.2228, 0.1954, 0.8052], ["H", "2a", 0.3139, 0.3896, 0.7899], ["H", "2a", 0.3609, 0.3599, 0.2007], ["H", "2a", 0.3602, 0.4446, 0.4928], ["H", "2a", 0.3495, 0.615, 0.5647], ["H", "2a", 0.3665, 0.8192, 0.4349], ["H", "2a", 0.432, 0.6744, 0.9362], ["H", "2a", 0.434, 0.1994, 0.367], ["H", "2a", 0.4558, 0.6108, 0.2457], ["H", "2a", 0.4796, 0.8332, 0.0681], ["H", "2a", 0.4977, 0.4516, 0.9388], ["O", "2a", 0.0575, 0.0783, 0.4997], ["O", "2a", 0.0792, 0.1557, 0.9817], ["O", "2a", 0.1405, 0.9246, 0.1882], ["O", "2a", 0.2173, 0.4232, 0.537], ["O", "2a", 0.2998, 0.2165, 0.6991], ["O", "2a", 0.3216, 0.7269, 0.9364], ["O", "2a", 0.3538, 0.978, 0.5453], ["O", "2a", 0.3942, 0.0682, 0.0632], ["N", "2a", 0.0975, 0.7636, 0.5676], ["N", "2a", 0.4048, 0.3886, 0.9239]], "relaxed_in": "r²SCAN+rVV10", "starting_structure": "a measured one from the Crystallography Open Database"}, "ground_state": {"method": "r²SCAN+rVV10", "program": "our DFT code", "energy_above_hull_meV_per_atom": 89, "magnetic_order": "none"}, "run_times": {"this_property": ["Our DFT code, r²SCAN+rVV10 single point with density of states (80 atoms, 60 k-points, 320-point k-mesh for the density of states): 2.5 min on 16 vCPUs (AMD EPYC)."]}}